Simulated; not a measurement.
{"material": "amorphous Zr₂Al₂O₇", "defect": "Sn in place of Al", "method": "These results are calculated by density functional theory, in the hybrid HSE06 unless a key names another functional. The film is modelled by 6 periodic cells, with no surface, which were chosen from 8 for a low energy and a wide gap. First the learned potential PET-MAD-S 1.6 quenched them from the melt at about 60 K/ps, with springs to keep hot anions from pairing. r²SCAN then aged each by keeping whichever of over 100 local disturbances lowered it, and r²SCAN+rVV10 relaxed it to zero stress. Plain r²SCAN then relaxed its atoms once more. Each site is a random Al atom of a cell. The film only relaxes about the defect, and isn't melted or annealed with it, so an impurity that was there during growth may be bonded otherwise. Our plane-wave PAW DFT code relaxed each charge at fixed volume and spin, first in r²SCAN (500 eV) from distorted starts and from the neighbouring charges' structures, and then in HSE06 (450 eV) from the best of those, at Γ. Spin–orbit coupling and zero-point motion are left out. Charged cells have Kumagai and Oba's correction, and vertical levels that of Gake et al., both in our own code, with the film's dielectric constants from perturbation theory in r²SCAN, at Γ in one to three of its cells.", "known_error": "In our tests, mostly on vacancies, H and main-group guests in oxides and nitrides, a site's thermodynamic level in HSE06 moved by 0.05 eV in VASP at the same structures (root mean square), by 0.2 in a cell four times as large, and by 0.2 with 60% more starts, which moved a mean of six sites by 0.1. Most hardly moved, and a few by 1 eV or more. Those starts moved HSE06's vertical levels by 0.4 eV, and formation energies in both HSE06 and r²SCAN by 0.2, apart from two sites in Si₃N₄. Where we compared them, HSE06's gaps of such cells lay from about 1.5 eV under measured ones (SiO₂ and AlN) to about 1 over (Nb₂O₅), so whether a level near an edge is in a real film's gap isn't settled.", "check_against_measurements": "In HSE06, eleven vertical levels in amorphous oxides were 0.9 eV from measured absorption, photoemission and detrapping energies (root mean square), which misses our bar of 0.6, though an absorption also has the attraction that these leave out. The error in a change was 1.2 eV, against 2.1 for predicting none. HSE06's thermodynamic levels in two silicate glasses failed against redox potentials in melts: under 80% of pairs were in order, and changes were worse than predicting none. A melt compensates each charge and these cells don't, and the errors follow the defect's charge, by about 1 eV for each unit.", "definitions": "A level is the Fermi level at which two relaxed charges are equal in energy, whatever barrier lies between them. A vertical level keeps the atoms of its first charge, and has no attraction between electron and hole. Each method's edges are its own highest filled and lowest empty levels of the same cell with nothing added. They can be tail states, and they and the film's own traps can lie on the miscoordinated atoms that a fast quench leaves. U is the level at which a charge gains an electron less that at which it loses one. It is given only at sites where every carrier is on or beside the defect, and the spin on the Sn changes in both steps with no bond between anions made or broken, so its mean needn't be the difference of the mean levels. A carrier counts as spread if under about half of it lies in a sphere of 15 atoms' volume. So small a cell can't hold a shallow, hydrogen-like state. A state with no unpaired electron is spin-restricted. Each method has its own state of each charge, which is the lowest that it found, except that one with a spread carrier has to be 0.7 eV lower to count, and one with a carrier trapped elsewhere 0.5 eV. Charges that weren't tried can be lower, as the film itself can trap further carriers. A bond is any contact within 0.45 Å of the covalent radii's sum that no third atom bridges at over 80°. Formation energies have the Fermi level at the method's own valence edge, and exchange atoms with grey Sn and fcc Al. They leave out what the glass itself gained, where undoing the defect shows a gain. If the Sn held all the change, its formal valence would be the charge plus 3. An atom's spin or share is that in its Voronoi cell.", "charges_tried": ["+1", "0", "−1"], "site": "4 of 6", "place_angstrom": [2.55, 7.29, 1.94], "bonds_of_the_Al_that_was_there_in_r2scan": "O at 1.82, O at 1.83, O at 1.83, O at 1.88, O at 2.03 Å", "the_host_cells_atoms_by_number_of_bonds_in_r2scan": {"Al": {"4": 10, "5": 8, "6": 2}, "O": {"2": 2, "3": 54, "4": 13, "5": 1}, "Zr": {"5": 1, "6": 8, "7": 10, "8": 1}}, "structure_before_relaxing_made_from_the_r2scan_host": {"lattice_angstrom": [[10.825, 0.363, -0.146], [0.36, 10.8, 0.11], [-0.147, 0.114, 10.931]], "positions_angstrom": {"Al1": [8.62, 1.6, 8.9], "Al2": [7.58, 10.21, 0.3], "Al3": [9.9, 3.07, 6.56], "Al4": [7.28, 7.01, 9.49], "Al5": [4.23, 2.61, 1.33], "Al6": [7.4, 5.77, 1.21], "Al7": [0.47, 0.32, 7.69], "Al8": [0.63, 0.97, 4.49], "Al9": [3.41, 1.1, 4.15], "Al10": [5.43, 6.5, 3.53], "Al11": [4.3, 4.5, 7.26], "Al12": [2.96, 9.18, 3.81], "Al13": [6.0, 3.12, 3.83], "Al14": [-0.04, 1.85, 0.77], "Al15": [7.26, 8.46, 2.86], "Al16": [5.66, 9.37, 5.38], "Al17": [8.4, 4.58, 8.65], "Al18": [2.14, 2.72, 6.81], "Al19": [8.94, 8.15, 7.1], "O20": [10.21, 2.54, 4.97], "O21": [6.53, 9.32, 1.5], "O22": [3.67, 8.76, 9.24], "O23": [0.43, 10.71, 1.55], "O24": [4.21, 10.71, 0.08], "O25": [4.81, 0.51, 8.17], "O26": [4.79, 2.16, 4.75], "O27": [2.15, 1.82, 5.27], "O28": [8.53, 4.0, 7.0], "O29": [3.69, 6.69, 3.3], "O30": [4.61, 6.11, 6.29], "O31": [0.76, 6.1, 5.64], "O32": [2.18, 10.78, 3.63], "O33": [6.29, 4.76, 0.22], "O34": [-0.23, 4.74, 3.29], "O35": [3.4, 4.2, 1.33], "O36": [8.05, 9.9, 3.7], "O37": [4.32, 10.17, 4.61], "O38": [8.63, 4.89, 4.64], "O39": [10.26, 11.22, 3.91], "O40": [4.17, 5.38, 8.77], "O41": [3.5, 7.03, 0.4], "O42": [6.34, 9.62, 10.0], "O43": [1.32, 6.0, 1.52], "O44": [7.97, 8.26, 8.53], "O45": [9.11, 2.29, 1.45], "O46": [7.23, 1.41, 7.67], "O47": [8.36, 7.0, 5.92], "O48": [5.66, 8.69, 7.03], "O49": [9.15, 9.68, 1.04], "O50": [2.59, 8.17, 5.22], "O51": [3.8, 2.76, 7.63], "O52": [1.46, 5.86, 9.66], "O53": [1.82, 1.6, 0.18], "O54": [6.36, 6.85, 2.08], "O55": [3.65, 8.99, 2.11], "O56": [10.57, 7.65, 7.48], "O57": [10.7, 8.15, 10.39], "O58": [1.82, 1.35, 8.07], "O59": [0.53, 3.49, 7.22], "O60": [8.59, 10.71, 9.57], "O61": [8.31, 6.47, 10.85], "O62": [1.35, 8.34, 2.83], "O63": [5.57, 7.18, 9.95], "O64": [4.28, 2.88, 10.47], "O65": [8.04, 4.44, 2.07], "O66": [5.87, 3.84, 6.74], "O67": [10.41, 8.63, 4.76], "O68": [6.79, 1.08, 0.3], "O69": [8.05, 3.19, 9.64], "O70": [8.78, 9.86, 6.69], "O71": [3.44, 1.49, 2.39], "O72": [2.33, 7.25, 7.62], "O73": [7.53, 2.31, 4.31], "O74": [1.0, 10.54, 6.13], "O75": [5.95, 4.93, 4.22], "O76": [0.12, 3.72, 0.63], "O77": [2.59, 4.58, 6.71], "O78": [10.08, 1.5, 10.01], "O79": [9.78, 1.59, 7.48], "O80": [2.48, 4.45, 4.0], "O81": [8.9, 7.62, 2.83], "O82": [6.11, 8.03, 4.27], "O83": [0.55, 2.24, 2.78], "O84": [1.88, 9.37, 0.04], "O85": [9.94, 5.39, 8.88], "O86": [7.17, 5.76, 8.25], "O87": [0.75, 9.53, 8.53], "O88": [5.77, 2.88, 2.13], "O89": [6.55, 10.82, 5.9], "Zr90": [4.49, 7.41, 8.03], "Zr91": [0.79, 5.48, 7.75], "Zr92": [1.76, 7.99, 9.61], "Zr93": [8.18, 0.37, 4.97], "Zr94": [7.35, 2.85, 0.66], "Zr95": [2.52, 10.81, 1.46], "Zr96": [4.41, 5.19, -0.19], "Zr97": [9.41, 3.4, 3.21], "Zr98": [10.46, 10.26, 10.58], "Zr99": [5.48, 1.82, 6.74], "Zr100": [9.79, 6.57, 4.32], "Zr101": [1.53, 4.06, 2.33], "Zr102": [7.21, 5.27, 6.0], "Zr103": [2.76, 5.99, 5.14], "Zr104": [10.26, 9.55, 2.82], "Zr105": [10.56, 6.12, 10.76], "Zr106": [4.77, 8.91, 11.19], "Zr107": [3.39, 1.39, 9.45], "Zr108": [0.95, 8.51, 6.37], "Zr109": [7.04, 10.16, 8.16], "Sn110": [2.55, 7.29, 1.94]}}, "gap_in_hse06_ev": 5.17, "gap_in_r2scan_ev": 4.0, "levels": [{"charges": "+1/0", "above_valence_edge_in_hse06_ev": 4.46, "below_conduction_edge_in_hse06_ev": 0.72, "above_valence_edge_in_r2scan_ev": 3.58}, {"charges": "0/−1", "above_valence_edge_in_hse06_ev": 3.22, "below_conduction_edge_in_hse06_ev": 1.95, "above_valence_edge_in_r2scan_ev": 2.52}, {"charges": "+1/−1", "above_valence_edge_in_hse06_ev": 3.84, "below_conduction_edge_in_hse06_ev": 1.33, "above_valence_edge_in_r2scan_ev": 3.05}], "vertical_levels": [{"from_charge": "0", "to_charge": "+1", "above_valence_edge_in_hse06_ev": 2.28, "below_conduction_edge_in_hse06_ev": 2.89}, {"from_charge": "0", "to_charge": "−1", "above_valence_edge_in_hse06_ev": 4.59, "below_conduction_edge_in_hse06_ev": 0.58}, {"from_charge": "−1", "to_charge": "0", "above_valence_edge_in_hse06_ev": 1.88, "below_conduction_edge_in_hse06_ev": 3.29}], "u_by_charge_in_hse06_ev": {"0": -1.24}, "states_in_hse06": [{"charge": "+1", "unpaired_electrons": 0, "lowest_of_the_charges_tried_at_fermi_levels": "below 3.84 eV", "formation_energy_in_r2scan_ev": 2.26, "correction_included_in_hse06_ev": 0.26, "bonds_of_the_added_Sn": "O at 1.97, O at 1.98, O at 2.02, O at 2.09, O at 2.15, O at 2.15 Å", "unpaired_electrons_tried_in_either_method": [0], "starts": {"HSE06": 1, "r²SCAN": 9}, "largest_force_ev_per_angstrom": 0.039, "relaxed_positions_of_atoms_that_moved_over_0.15_angstrom": {"Al12": [3.19, 9.33, 3.98], "O23": [0.42, 10.51, 1.57], "O37": [4.4, 10.32, 4.75], "O41": [3.81, 6.89, 0.47], "O43": [1.29, 5.85, 1.33], "O55": [3.64, 9.02, 2.29], "O56": [10.67, 7.78, 7.5], "O62": [0.89, 8.01, 2.93], "O67": [10.24, 8.62, 4.87], "O84": [2.0, 8.91, 0.35], "O87": [0.71, 9.71, 8.85], "Zr92": [1.63, 8.0, 9.47], "Zr104": [10.08, 9.53, 2.82], "Zr108": [0.97, 8.45, 6.19], "Sn110": [2.41, 7.4, 1.83]}}, {"charge": "0", "unpaired_electrons": 1, "carriers": "on or beside the defect", "formation_energy_in_r2scan_ev": 5.84, "bonds_of_the_added_Sn": "O at 2.00, O at 2.13, O at 2.14, O at 2.17, O at 2.33 Å", "atoms_with_most_spin": [{"atom": "Sn110", "spin": 0.39}, {"atom": "O55", "spin": 0.15, "from_the_added_atom_angstrom": 2.3, "bonds": "Al at 1.79, Zr at 2.22, Sn at 2.33, Zr at 2.40 Å"}, {"atom": "O62", "spin": 0.14, "from_the_added_atom_angstrom": 2.1, "bonds": "Zr at 2.02, Sn at 2.13, Zr at 2.25 Å"}], "unpaired_electrons_tried_in_either_method": [1], "starts": {"HSE06": 1, "r²SCAN": 13}, "largest_force_ev_per_angstrom": 0.01, "relaxed_positions_of_atoms_that_moved_over_0.15_angstrom": {"Al12": [3.21, 9.33, 3.94], "Al14": [-0.26, 1.95, 0.76], "Al15": [7.11, 8.54, 2.85], "Al19": [9.02, 8.23, 6.87], "O20": [9.96, 2.28, 5.08], "O23": [0.41, 10.2, 1.74], "O37": [4.38, 10.34, 4.76], "O38": [8.8, 4.87, 4.72], "O39": [10.28, 11.04, 3.99], "O43": [1.32, 5.63, 1.31], "O44": [8.03, 8.27, 8.38], "O45": [9.04, 2.2, 1.58], "O49": [8.99, 9.59, 1.02], "O50": [2.52, 8.15, 5.03], "O53": [1.54, 1.81, 0.69], "O55": [3.64, 9.12, 2.21], "O57": [10.79, 8.11, 10.5], "O62": [0.42, 7.51, 3.09], "O67": [10.15, 8.58, 5.11], "O76": [-0.17, 3.72, 0.69], "O78": [10.04, 1.38, 10.19], "O79": [9.9, 1.6, 7.68], "O81": [8.64, 7.6, 2.93], "O82": [5.97, 8.12, 4.22], "O83": [0.42, 2.18, 3.05], "Zr98": [10.4, 10.13, 10.68], "Zr101": [1.52, 3.81, 2.26], "Zr104": [9.96, 9.43, 2.87], "Zr107": [3.59, 1.3, 9.31], "Sn110": [2.23, 7.28, 1.98]}}, {"charge": "−1", "unpaired_electrons": 0, "carriers": "on or beside the defect", "lowest_of_the_charges_tried_at_fermi_levels": "above 3.84 eV", "formation_energy_in_r2scan_ev": 8.35, "correction_included_in_hse06_ev": -0.07, "bonds_of_the_added_Sn": "O at 2.02, O at 2.14, O at 2.37, O at 2.38, Al at 2.89 Å", "other_minima": [{"uncorrected_energy_over_this_in_hse06_ev": 0.19, "unpaired_electrons": 0}], "unpaired_electrons_tried_in_either_method": [0, 2], "starts": {"HSE06": 2, "r²SCAN": 21}, "largest_force_ev_per_angstrom": 0.016, "relaxed_positions_of_atoms_that_moved_over_0.15_angstrom": {"Al12": [3.25, 9.25, 3.83], "Al14": [-0.24, 1.92, 0.83], "Al15": [7.06, 8.54, 2.84], "Al19": [9.03, 8.24, 6.86], "O20": [9.95, 2.25, 5.06], "O23": [0.4, 10.18, 1.73], "O24": [4.11, 10.82, 0.05], "O25": [4.88, 0.52, 8.03], "O29": [3.76, 6.61, 3.41], "O37": [4.35, 10.29, 4.75], "O38": [8.76, 4.84, 4.72], "O39": [10.27, 11.0, 3.98], "O41": [3.53, 7.08, 0.18], "O43": [1.3, 5.62, 1.33], "O44": [8.04, 8.27, 8.38], "O45": [9.01, 2.2, 1.6], "O49": [9.01, 9.56, 0.97], "O50": [2.48, 8.17, 5.01], "O53": [1.55, 1.78, 0.65], "O54": [6.23, 6.85, 2.01], "O55": [3.88, 9.33, 2.14], "O57": [10.84, 8.09, 10.54], "O62": [0.19, 7.42, 3.11], "O67": [10.1, 8.57, 5.16], "O70": [8.77, 10.0, 6.72], "O76": [-0.18, 3.7, 0.71], "O78": [10.01, 1.39, 10.22], "O79": [9.89, 1.6, 7.68], "O81": [8.54, 7.57, 2.95], "O82": [5.97, 8.12, 4.23], "O83": [0.4, 2.14, 2.99], "O84": [1.9, 9.52, -0.09], "Zr101": [1.53, 3.81, 2.28], "Zr104": [9.88, 9.41, 2.83], "Zr107": [3.57, 1.32, 9.28], "Sn110": [2.02, 7.38, 2.0]}}]}